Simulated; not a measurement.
{"formula": "FeRh6Zn", "space_group": "P4/mmm", "property": "magnetic moments under pressure", "method": {"name": "r²SCAN, from cells of slightly less and more volume with the shape and atoms relaxed, at 0 K", "program": "dft", "known_error": "In our tests of r²SCAN on three strongly magnetic metals, the net moment's fall with pressure was within 12% of the measured one in two of them, but three times too small in YFe₂, and in 29 crystals whose d ln m/d ln V was 1 or more, another meta-GGA found no magnetic order in half, and typically differed by a factor of two in the rest."}, "notes": ["The remaining notes are on the crystal's structure and ground state.", "r²SCAN puts the magnetic metals Cr, Fe and Co too low in energy beside many of their compounds, so one that has been made can seem unstable, most of all where that element is among its competing phases.", "r²SCAN can give a metal moments that are too large, or that the real one lacks, and can choose the wrong order."], "values": {"log_moment_slope_with_log_volume": 1.02, "hydrostatic_bulk_modulus_GPa": 236}, "structure": {"cell": {"a": 3.784, "c": 7.576}, "sites": [["Fe", "1a", 0, 0, 0], ["Rh", "1c", 0.5, 0.5, 0], ["Rh", "1d", 0.5, 0.5, 0.5], ["Rh", "4i", 0, 0.5, 0.2467], ["Zn", "1b", 0, 0, 0.5]], "relaxed_in": "r²SCAN", "starting_structure": "a calculated one from the Alexandria database"}, "ground_state": {"method": "r²SCAN", "program": "dft", "energy_above_hull_meV_per_atom": 74, "magnetic_order": "antiferromagnetic"}, "notes_on_the_results": {"notes": ["With 2% less and more volume (steps of 0.02 in ln V), and the shape and atoms relaxed, in the same magnetic order, the pressure changes by +4.95 and −4.48 GPa, which is a bulk modulus of 236 GPa. Each 1% of volume changes a by 0.32% and c by 0.36%.", "The integral of the spin density's size, which is 0.65 μB per atom, changes by −2.04% when squeezed and by +2.03% when stretched, so d ln m/d ln V is 1.02."]}, "run_times": {"this_property": ["r²SCAN relaxation in a fixed cell, 7 runs (16 atoms, 392 k-points, spin-polarised): from 17 s (1 step) to 60 s (3 steps) on 16 vCPUs, summing to 3.5 min."]}}